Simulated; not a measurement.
{"formula": "NiCr2O4", "space_group": "Ima2", "property": "refractive index and optical absorption", "method": {"name": "r²SCAN+U by independent particles, moved to HSE06's gap, without excitons, local fields, phonons or spin–orbit coupling", "program": "dft", "known_error": "We have no test on magnets, and in our tests on 54 other crystals with direct gaps over 1.2 eV, it missed the refractive index measured below the gap by 3% on average."}, "notes": ["In a magnet one shift for all transitions is crude, and those within an ion's own shell, which colour many such crystals, are missing.", "The onsets share the error of HSE06's gap. In our tests on 44 magnetic insulators of 3d metals, HSE06 missed the measured gap, mostly an edge of absorption, by 0.7 eV on average, and was usually too wide.", "The remaining notes are on the crystal's structure and ground state.", "In our tests on oxides, the gap in r²SCAN with a U missed measured ones by 0.5 eV on average, and was about as often too wide as too narrow.", "r²SCAN+U can choose the wrong magnetic order, or give one to a crystal that really has none."], "caution": "The crystal's structure or ground state is in some doubt; see the notes after the results.", "structure": {"cell": {"a": 6.063, "b": 8.172, "c": 5.83}, "sites": [["Ni", "4b", 0.25, 0.1336, 0], ["Cr", "4a", 0, 0, 0.4994], ["Cr", "4b", 0.25, 0.7484, 0.2444], ["O", "4b", 0.25, 0.5044, 0.224], ["O", "4b", 0.25, 0.5085, 0.7734], ["O", "8c", 0.0291, 0.7428, 0.9957]], "relaxed_in": "r²SCAN+U (U = 2.4 eV on Ni and 1 eV on Cr)", "starting_structure": "a measured one from the Crystallography Open Database"}, "values": {"refractive_index_at_long_wavelengths": 2.13, "electronic_permittivity": 4.54, "refractive_index_at_589_nm": 2.19, "refractive_index_at_589_nm_by_polarisation": {"along a": 2.21, "along b": 2.18, "along c": 2.19}, "birefringence_at_long_wavelengths": 0.026, "birefringence_at_589_nm": 0.032, "abbe_number": 25, "onset_of_direct_absorption_at_1_per_μm_eV": 3.72, "onset_above_band_gap_eV": 0.04, "onset_of_direct_absorption_at_10_per_μm_eV": 4.19, "direct_absorption_at_589_nm_per_μm": 0, "efficiency_of_an_ideal_solar_cell_0.5_μm_thick_by_direct_absorption_percent": 0.4}, "ground_state": {"method": "r²SCAN+U", "program": "dft", "energy_above_hull_meV_per_atom": 22, "magnetic_order": "antiferromagnetic", "kind_of_order_is_decided_in_this_method": false}, "notes_on_the_results": {"notes": ["Every transition is moved up by 1.35 eV, which makes the least direct gap 3.71 eV, as in HSE06. The band gap in HSE06 is 3.68 eV, and without phonons nothing is absorbed between the two.", "The transition across r²SCAN+U's least direct gap is weak: its Kane energy 2|p|²/m is 0.06 eV, as a mean over polarisations (0.13 along a, 0.01 along b and 0.03 along c). Several states lie at each end, and the Kane energy is summed over those at one end. No transition at that point up to 3.0 eV higher has a mean Kane energy of 1 eV.", "Some polarisation reaches 1 per μm at 3.71 eV, and at 3.95 eV all of them do, a spread of 0.24 eV. By axis, it is first reached at 3.71 eV along a, 3.89 eV along b and 3.95 eV along c.", "Up to 11 eV, the mean ε₂, smoothed, has peaks of 1.7 at 4.5 eV and 7.4 at 7.4 eV.", "The remaining notes are on the crystal's structure and ground state.", "The crystal's structure is within 0.1 Å of space group Imma.", "The crystal's relaxation began in space group Fd-3m with 14 atoms in the primitive cell, and didn't keep that symmetry.", "The magnetic order is undecided, since the lowest states are too close to rank with confidence.", "In rougher runs, whose k-points may differ, another magnetic order has nearly the lowest one's energy, and a gap in r²SCAN+U that is about 0.5 eV narrower."]}, "run_times": {"this_property": ["HSE06 single point with band energies (28 atoms, 24 k-points, bands at 2 k-points, spin-polarised): 11 min on 16 vCPUs (AMD EPYC).", "r²SCAN+U single point with independent-particle optics, 2 runs (28 atoms, 150 k-points, spin-polarised): 5.8 min (1 k-point for the optics, 97 empty bands) and 39 min (130 empty bands) on 16 vCPUs (AMD EPYC).", "Together these used 15 vCPU-hours."]}}